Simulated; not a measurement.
{"formula": "CoFeCl4", "space_group": "P-42c", "property": "magnetic ground state among collinear orders", "method": {"name": "r²SCAN+U+rVV10 (U = 2.3 eV on Co and 2.5 eV on Fe)", "program": "dft", "known_error": "On oxides and halides with a U in our tests, it told rightly whether a magnet has a net moment or is an antiferromagnet in 158 of 184, missed measured ordered moments by 0.3 μB on average, and gave an order to 10 of 11 that really have none. Its competing phases and elements may have used any of our builds. Put on one zero, their energies agreed within 0.13 meV per atom in nine of ten, but about one magnetic run in fifty ended in another state."}, "notes": ["The moments are spins alone, and a site's is that within a sphere whose radius is about 0.4 of its atom's shortest bond.", "In our tests on five chlorides and bromides, the gap in r²SCAN with a U was up to 1.5 eV too narrow."], "caution": "Some of these results are doubtful; see the notes after them.", "values": {"magnetic_order": "ferrimagnetic", "kind_of_order_is_decided_in_this_method": true, "net_moment_μB_per_formula_unit": 1.0, "magnetisation_T": 0.079, "site_moments_μB": {"Co": -2.58, "Fe": 3.49}, "list_of_orders": [{"order": "the ground state's order (spins opposed in all of the Co–Fe pairs at 3.76 Å, none of the Co–Co pairs at 5.24 Å and none at 5.41 Å)", "energy_meV_per_magnetic_atom": -23}, {"order": "spins opposed in 3/4 of the Co–Fe pairs at 3.76 Å, half of the Co–Co pairs at 5.24 Å and none at 5.41 Å", "energy_meV_per_magnetic_atom": -18.4}, {"order": "spins opposed in half of the Co–Fe pairs at 3.76 Å, all of the Co–Co pairs at 5.24 Å and none at 5.41 Å", "energy_meV_per_magnetic_atom": -12.5}, {"order": "parallel spins", "energy_meV_per_magnetic_atom": 0}]}, "structure": {"cell": {"a": 5.231, "c": 10.779}, "sites": [["Co", "2e", 0, 0, 0], ["Fe", "2b", 0.5, 0, 0.25], ["Cl", "8n", 0.2533, 0.2505, 0.6217]], "relaxed_in": "r²SCAN+U+rVV10 (U = 2.3 eV on Co and 2.5 eV on Fe)", "starting_structure": "a calculated one from the Alexandria database"}, "ground_state": {"method": "r²SCAN+U+rVV10", "program": "dft", "energy_above_hull_meV_per_atom": 84}, "notes_on_the_results": {"notes": ["By their coarse meshes of k-points, the list's energies can be several meV off.", "Spins are opposed in all of the Co–Fe pairs at 3.76 Å and in none of the Co–Co pairs at 5.23 Å.", "This is the lowest state found from 16 collinear starts. The list's distances and energies, per Co or Fe atom, are from rougher runs with fewer k-points, on the structure relaxed from parallel spins. With the two compared states relaxed and with the full k-points, this state lies 23 meV per Co or Fe atom below parallel spins. The list leaves out further states, from −12.4 up.", "The electrons with a U may settle in several states, and this is the lowest that a search found in this cell."]}}